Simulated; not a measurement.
{"material": "an amorphous solid of 33.9% Na₂O, 66.1% SiO₂ by moles", "nominal_atomic_percent": {"Na": 22.6, "O": 55.37, "Si": 22.03}, "how_its_cells_were_made": "The learned potential PET-MAD-S 1.6 cooled 6 melts of about 98 atoms (starting temperature 3600 to 4000 K) at 79 to 87 K/ps, with its pressure corrected to DFT's, to 45% of their starting temperature, and then to 300 K in a few ps. VASP, in r²SCAN+rVV10 without spin, then relaxed each glass's atoms and volume at 0 K. Springs kept the hot anions from pairing. So fast a quench leaves more disorder than a real glass has, and the composition may really crystallise or unmix.", "cell": "Number 6 of 6. One cell's values scatter about the glass's.", "atoms_in_the_cell": {"Na": 22, "O": 53, "Si": 21}, "structure": {"method": "A learned potential's quench, last relaxed in r²SCAN+rVV10 by our DFT code.", "cubic_cell_side_angstrom": 10.811, "positions_angstrom": {"Na": [[3.57, 9.62, 6.92], [9.3, 9.99, 9.95], [0.89, 10.09, 5.21], [3.8, 5.11, 9.9], [0.13, 2.31, 6.3], [2.41, 3.12, 7.54], [5.79, 10.31, 0.53], [8.45, 5.18, 8.08], [7.79, 7.6, 6.18], [10.16, 2.5, 2.05], [5.24, 5.72, 4.71], [7.23, 1.93, 9.56], [10.68, 7.87, 7.96], [3.16, 1.51, 5.05], [1.88, 2.39, 0.09], [4.27, 1.26, 8.77], [7.69, 4.2, 0.43], [6.06, 9.66, 4.86], [10.77, 6.64, 5.6], [9.2, 10.31, 6.98], [2.94, 8.1, 4.23], [6.34, 8.22, 2.15]], "O": [[5.6, 2.2, 4.65], [8.44, 7.88, 8.38], [7.25, 8.94, 10.59], [6.09, 3.09, 2.07], [10.36, 3.73, 8.34], [1.15, 5.74, 7.5], [5.48, 10.24, 2.78], [3.67, 6.59, 8.0], [8.84, 2.96, 5.61], [1.36, 3.49, 1.96], [4.32, 3.49, 8.36], [3.37, 4.53, 3.35], [10.56, 6.05, 9.6], [1.47, 7.92, 2.28], [9.04, 1.33, 8.39], [6.8, 4.13, 9.24], [2.52, 10.53, 9.5], [1.92, 0.74, 7.13], [2.53, 5.78, 1.11], [5.99, 7.11, 9.08], [0.66, 1.55, 9.32], [5.33, 1.58, 0.0], [2.98, 5.74, 5.56], [9.55, 4.34, 3.55], [10.03, 0.73, 4.94], [1.84, 3.36, 5.34], [4.12, 7.5, 2.36], [1.82, 4.21, 9.58], [1.02, 5.54, 3.84], [5.43, 7.86, 6.45], [1.97, 7.99, 6.41], [6.47, 2.73, 7.09], [7.97, 1.89, 3.45], [9.78, 6.96, 3.4], [4.95, 0.54, 6.63], [3.97, 1.58, 2.43], [0.15, 9.9, 8.42], [10.1, 9.4, 2.83], [8.19, 6.46, 10.62], [3.48, 10.32, 1.14], [2.98, 10.36, 3.89], [2.7, 8.15, 0.02], [7.45, 0.69, 5.73], [0.9, 10.03, 0.77], [7.69, 8.46, 3.91], [9.4, 2.69, 10.68], [8.79, 5.6, 5.87], [7.06, 4.3, 4.17], [9.86, 8.64, 5.44], [10.23, 5.49, 1.35], [10.21, 8.01, 0.54], [3.83, 3.62, 0.88], [5.83, 5.33, 7.1]], "Si": [[3.98, 10.73, 2.69], [9.97, 2.3, 9.24], [9.27, 8.45, 3.96], [2.24, 4.65, 4.54], [2.68, 4.32, 1.85], [2.4, 9.75, 0.12], [8.66, 1.47, 4.9], [6.06, 1.52, 6.11], [2.46, 6.57, 6.9], [6.63, 2.83, 3.56], [10.44, 5.57, 2.97], [7.45, 7.7, 9.63], [8.57, 4.4, 4.89], [1.23, 0.23, 8.48], [0.63, 4.88, 8.86], [5.28, 6.8, 7.63], [9.79, 6.5, 0.15], [0.25, 8.83, 1.68], [2.83, 7.33, 1.47], [4.82, 2.37, 1.28], [5.8, 3.92, 8.03]]}}, "density": {"method": "The volume that VASP's r²SCAN+rVV10 gave after the learned potential's quench.", "known_error": "It was 4% from the measured density (root mean square) in 45 oxide glasses and dense films.", "g_per_cm3": 2.55}, "thermal_conductivity": {"method": "Calculated by the harmonic theory of Allen and Feldman, in r²SCAN+rVV10 without spin, by our plane-wave PAW DFT code. That relaxed the cell's atoms again at its volume, to 0.003 eV/Å, and found its force constants by perturbation theory, at 500 eV and Γ. They were interpolated to 4×4×4 wavevectors, with the long-ranged forces of the Born charges. A mode's diffusivity sums its couplings to the others by the heat flux, and we gave that sum's delta function a Gaussian's standard deviation of 1.2 meV, which is four spacings of the lower half of the modes. The modes have Bose–Einstein statistics, and the structure is frozen at every temperature. Anharmonicity, the long free paths of sound waves, any electrons' heat and a film's interfaces are left out.", "known_error": "It usually reads low, and it failed its check on films. For about 55 bulk oxide glasses at room temperature, it gave a median 0.8 of the measured value, and 0.65 to 1.1 for eight in ten. About a quarter of those were measured as diffusivities, which we multiplied by our own heat capacities. For 19 oxide and nitride films the median was 0.8 too, but that range was 0.5 to 1.6, and it predicted the changes between one laboratory's films no better than assuming none. In–Zn and In–Ga–Zn oxides read 0.45 to 0.75, and no oxide of Hf or Zr could be checked. Other temperatures are nearly unchecked, and the cold values can be much lower still, as Si₃N₄'s was at 100 K.", "at_300_k_w_per_m_k": 0.759, "along_x_y_and_z_at_300_k_w_per_m_k": [0.831, 0.751, 0.696], "by_temperature_w_per_m_k": {"100 K": 0.438, "150 K": 0.574, "200 K": 0.659, "250 K": 0.717, "300 K": 0.759, "400 K": 0.816, "500 K": 0.851, "600 K": 0.874}}, "dielectric_response": {"method": "Perturbation theory in r²SCAN+rVV10 by our DFT code, on a shifted 2×2×2 mesh, with the ions' part from the harmonic modes at Γ. One soft mode can dominate that part in a cell.", "known_error": "These weren't themselves checked against measurements. In 356 oxide cells both constants were a median 2% above those of a method in VASP, whose static constant erred by about 25% against measured oxides. That one was 1.6 to 1.8 times too high for five of nine films with much La or Zr, and only 0.4 to 0.6 of the four highest measured constants, those of Nb₂O₅, SrTa₂O₆, LaLuO₃ and a bismuth borate.", "electronic_dielectric_constant": 2.32, "static_dielectric_constant": 6.65, "mean_born_charges_e": {"Na": 1.06, "O": -1.6, "Si": 2.94}}, "run_times": ["r²SCAN+rVV10 relaxation, perturbation theory with a field and Allen–Feldman sums in our DFT code (96 atoms): 458 s on 16 vCPUs (AMD EPYC)."]}